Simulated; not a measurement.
{"formula": "HoPO4", "space_group": "I4_1/amd", "property": "the optical frequencies, with the atoms that move in each", "method": {"name": "lattice dynamics at Γ, starting from the crystal as relaxed in PBE+D3", "program": "our DFT code", "run_in": "PBE+D3", "as_run": ["Our DFT code calculated the vibrations at Γ by perturbation theory in PBE+D3, for the relaxed crystal."], "in_general": "The harmonic frequencies at the zone centre of the primitive cell are calculated in the ground state's own method and magnetic order, for a metal or an insulator. They leave out the longitudinal shift, anharmonicity and the rest of the zone, so they can't show that a crystal is stable. Against 15 or more crystals' measurements, r²SCAN's and HSE06's highest frequency was typically 2 or 3% off, more if soft. Our DFT code gives the force constants, or VASP the forces on displaced atoms, from which our own scripts take them. The scripts impose the crystal's symmetry and the acoustic sum rule, and find the modes.", "caveats": ["Our PAW files hold the 4f electrons of Ho in the core, as those of a trivalent ion, so its 4f moments and levels are left out unless a method treats that shell by name."]}, "notes": ["Our DFT code calculated the vibrations at Γ by perturbation theory in PBE+D3, for the relaxed crystal."], "structure": {"origin_choice": 2, "cell": {"a": 6.883, "c": 6.017}, "sites": [["Ho", "4a", 0, 0.75, 0.125], ["P", "4b", 0, 0.25, 0.375], ["O", "16h", 0, 0.074, 0.2138]], "relaxed_in": "PBE+D3", "starting_structure": "a measured one from the Crystallography Open Database"}, "values": {"lowest_optical_vibration_at_Γ_in_cm⁻¹": 109, "highest_vibration_at_Γ_without_the_longitudinal_shift_in_cm⁻¹": 1031}, "notes_on_the_results": {"notes": ["Optical vibrations at Γ in cm⁻¹, each with the element that has the largest share of its kinetic energy: 109 (100% O), 129 (×2, 75% Ho), 138 (94% Ho), 179 (×2, 74% O), 195 (×2, 50% O), 223 (100% O), 260 (55% O), 293 (×2, 72% O), 301 (66% O), 309 (100% O), 328 (×2, 96% O), 398 (100% O), 467 (100% O), 492 (×2, 71% O), 539 (100% O), 550 (×2, 79% O), 608 (65% O), 630 (70% O), 955 (100% O), 960 (×2, 59% O), 969 (100% O), 990 (×2, 59% O), 1029 (55% O), 1031 (61% O). In a polar crystal these are the transverse frequencies.", "Each element's frequency in cm⁻¹, if one of its atoms moved in every primitive cell, all in step, with the other atoms held, as a root mean square over sites and directions: Ho 151, P 713 and O 578. The root mean square of all the frequencies at Γ, with the three acoustic ones as zero, is 558 cm⁻¹."]}, "run_times": {"this_calculation": ["Our DFT code, PBE+D3 DFPT Γ-point phonons with their ground state (12 atoms, 4×4×4 k-mesh): 73 s on 4 vCPUs (Intel Xeon)."]}}